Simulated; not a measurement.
{"formula": "Sr3Rh7Cu2", "space_group": "R-3m", "property": "Bader charges", "method": {"name": "r²SCAN, with Bader's analysis of the density", "program": "our DFT code", "known_error": "In our tests on over 100 crystals, our DFT code's and VASP's mean charges of an element differed by 0.01 e in the median, and by about 0.3 e at most, in perchlorates, where our DFT code's match a calculation with all the electrons."}, "notes": ["Sites are numbered by element in the order of the structure's list, and are given only where an element's atoms differ by 0.05 e or more.", "A Bader charge is not an oxidation state: in a salt it's usually smaller, and in an alloy it also counts how the atoms share the space.", "Our own script averages the atoms' charges, and gives any maximum of the density on a bond between two like atoms of a non-metal or metalloid to those atoms.", "Electrons between the atoms, as in an electride, count as an atom's unless the density has a maximum there."], "caution": "The crystal's structure or ground state is in some doubt; see the notes after the results.", "values": {"mean_charges_e": {"Sr": 1.32, "Rh": -0.57, "Cu": 0.01}, "charges_of_unlike_sites_e": {"Sr1": 1.38, "Sr2": 1.29, "Rh1": -0.63, "Rh2": -0.56}, "mean_basin_volumes_Å3": {"Sr": 16.7, "Rh": 19.6, "Cu": 13.3}}, "structure": {"cell": {"a": 5.363, "c": 25.723}, "sites": [["Sr", "3a", 0, 0, 0], ["Sr", "6c", 0, 0, 0.1401], ["Rh", "3b", 0, 0, 0.5], ["Rh", "18h", 0.1658, 0.8342, 0.2536], ["Cu", "6c", 0, 0, 0.3338]], "relaxed_in": "r²SCAN", "starting_structure": "a calculated one from the Alexandria database"}, "ground_state": {"method": "r²SCAN", "program": "our DFT code", "energy_above_hull_meV_per_atom": 9, "magnetic_order": "antiferromagnetic", "kind_of_order_is_decided_in_this_method": false}, "notes_on_the_results": {"notes": ["The remaining notes are on the crystal's structure and ground state.", "The magnetic order is undecided, since the lowest states are too close to rank with confidence. DFT often gives a metal weak moments that the real one lacks, so this one's may not be real.", "The ground state leaves out spin–orbit coupling, which is strong on Rh, and can change or remove the moments, and with them the order and any gap."]}, "run_times": {"this_property": ["Our DFT code, r²SCAN single point with Bader charges (12 atoms, 500 k-points, spin-polarised): 56 s on 16 vCPUs (AMD EPYC)."]}}